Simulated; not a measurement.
{"formula": "SmCoGa2", "space_group": "Cmmm", "property": "orbital make-up of the electronic states", "method": {"name": "r²SCAN, with Löwdin's projections of the states", "program": "our DFT code", "known_error": "In our tests on 61 crystals, our DFT code and VASP agreed within 0.05 eV on a centre and 1 point on a share nine times in ten, but another choice of orbitals often changes a share by 10 to 60% of itself, and typically moves a centre by 0.1 eV, or by 0.3 for an early metal's d and 0.7 for a metal's p."}, "notes": ["Our DFT code projects the states on free atoms' orbitals, made orthogonal by Löwdin's method, and our own script averages over energy, so counts and shares are approximate.", "A shell's centre is the mean energy of the middle 80% of its filled states, over all its element's atoms, and its marks are the means around their 10% and 90% points. Its count includes its share of the bonds, so a formally empty shell has one too.", "Energies are from the Fermi level, and states are counted down to −12 eV, or −17 for Sm 5d, Ga 4s and Ga 4p. A shell may have gaps between its marks, so its centre is a mean and needn't be a level. Weight in a distant band can pull a mark far out, and the centre too.", "Densities of states are of both spins, and are converged to about 5%, except beside narrow peaks and in dips. Those at the Fermi level are averaged over about 0.1 eV, so beside a steep edge they take in its tail.", "The rest of the states lies in shells that aren't named, such as most elements' outer s, or in no orbital, as between the atoms. Most metals' empty p shells aren't projected on, so their neighbours' counts and shares take in part of that weight.", "The d shell of Sm is wide enough to take in part of the neighbours' states, so its weight in the filled states and at the Fermi level can be too high.", "The remaining notes are on the crystal's structure and ground state.", "Sm is calculated as trivalent, with its 4f electrons held in the core, so their moment and levels are left out. Its PAW file is pslibrary's, regenerated with an added f projector that was set by agreement with VASP.", "r²SCAN puts the magnetic metals Cr, Fe and Co too low in energy beside many of their compounds, so one that has been made can seem unstable, most of all where that element is among its competing phases.", "r²SCAN can give a metal moments that are too large, or that the real one lacks, and can choose the wrong order."], "caution": "The crystal's structure or ground state is in some doubt; see the notes after the results.", "structure": {"cell": {"a": 4.115, "b": 17.623, "c": 4.092}, "sites": [["Sm", "4i", 0, 0.3557, 0], ["Co", "4j", 0, 0.0723, 0.5], ["Ga", "2a", 0, 0, 0], ["Ga", "2c", 0.5, 0, 0.5], ["Ga", "4j", 0, 0.2083, 0.5]], "relaxed_in": "r²SCAN", "starting_structure": "a calculated one from the Materials Project"}, "values": {"filled_shells": {"Sm 5d": {"electrons_per_atom": 2.1, "centre_eV": -2.16, "lower_mark_eV": -6.4, "upper_mark_eV": -0.4}, "Co 3d": {"electrons_per_atom": 7.9, "centre_eV": -1.85, "lower_mark_eV": -3.3, "upper_mark_eV": -0.6}, "Ga 4s": {"electrons_per_atom": 1.1, "centre_eV": -6.57, "lower_mark_eV": -8.9, "upper_mark_eV": -3.0}, "Ga 4p": {"electrons_per_atom": 2.3, "centre_eV": -2.63, "lower_mark_eV": -6.8, "upper_mark_eV": -0.6}}, "states_at_the_fermi_level_per_eV_per_atom": 0.53, "mean_states_per_eV_per_atom_in_ranges_from_the_fermi_level": {"−1.5 to 0 eV": 1.02, "−0.3 to 0 eV": 0.6, "0 to 0.3 eV": 0.52, "0 to 1.5 eV": 0.54}, "shares_at_the_fermi_level_percent": {"Co 3d": 38, "Ga 4p": 30, "Sm 5d": 27, "Ga 4s": 1, "the rest": 4}, "states_at_the_fermi_level_per_eV_per_atom_of_its_element": {"Sm 5d": 0.57, "Co 3d": 0.8, "Ga 4s": 0.012, "Ga 4p": 0.32}}, "ground_state": {"method": "r²SCAN", "program": "our DFT code", "energy_above_hull_meV_per_atom": 67, "magnetic_order_without_4f_moments": "antiferromagnetic"}, "notes_on_the_results": {"notes": ["Within 1.5 eV of the Fermi level the density of states, per eV and atom and averaged over about 0.1 eV, is highest (1.58) at −1.00 eV. It stays above half of that from −1.98 to −0.53 eV, which reaches beyond those 1.5 eV. Within 1.5 eV of the Fermi level it is lowest (0.45) at the upper end of that range.", "The remaining notes are on the crystal's structure and ground state.", "In its magnetic order, a distortion strains the crystal by up to 0.2% and shifts atoms by up to 0.01 Å, which is averaged out in the structure that is given."]}, "run_times": {"this_property": ["Our DFT code, r²SCAN single point with density of states (16 atoms, 144 k-points, 1,152-point k-mesh for the density of states, spin-polarised): 3.5 min on 16 vCPUs (AMD EPYC)."]}}